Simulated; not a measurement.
{"formula": "CsRb3Au4", "space_group": "R-3m", "property": "spin–orbit splittings at the band edges", "method": {"name": "r²SCAN with spin–orbit coupling", "program": "dft", "known_error": "In our tests on 11 semiconductors with no atom heavier than tellurium, r²SCAN's split-off energies were typically 5% under the measured ones (in Carrier and Wei, arXiv:cond-mat/0403409), while its gaps are usually too narrow, and its spin splittings have had only one test against measurement (Sakano et al., arXiv:1205.3005)."}, "notes": ["The bands, and so the gap, were made self-consistent with spin–orbit coupling, with no atom moved.", "The crystal has an inversion, which with time reversal keeps every level twofold, so no band's spins are split.", "Coordinates of k are in the reciprocal axes of the conventional cell.", "The remaining notes are on the crystal's structure and ground state.", "In an intermetallic compound, boride, carbide or silicide of a transition metal, the gap in r²SCAN can be too wide as well as too narrow."], "values": {"r²SCAN_gap_without_the_coupling_eV": 0.75, "r²SCAN_gap_with_the_coupling_eV": 0.71, "valence_top_at": "Γ", "conduction_bottom_at": "zone-boundary point k = (0, 0.5, 1)", "valence_spin_splitting_meV": 0, "valence_spin_splitting_coefficient_α_eV_Å": 0, "conduction_spin_splitting_meV": 0, "conduction_spin_splitting_coefficient_α_eV_Å": 0}, "structure": {"cell": {"a": 5.859, "c": 28.746}, "sites": [["Cs", "3a", 0, 0, 0], ["Rb", "3b", 0, 0, 0.5], ["Rb", "6c", 0, 0, 0.2497], ["Au", "6c", 0, 0, 0.1271], ["Au", "6c", 0, 0, 0.3775]], "relaxed_in": "r²SCAN", "starting_structure": "a calculated one from the Alexandria database"}, "ground_state": {"method": "r²SCAN", "program": "dft", "energy_above_hull_meV_per_atom": 24, "magnetic_order": "none"}, "notes_on_the_results": {"notes": ["Without the coupling, neither edge is a threefold level that lies clear of the other bands, so no split-off energy is given."]}, "run_times": {"this_property": ["r²SCAN+SOC single point with band energies (8 atoms, 64 k-points, with a search for the band edges over many further k-points): 7 s on 16 vCPUs (AMD EPYC)."]}}